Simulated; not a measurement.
{"formula": "TaWMn4", "space_group": "P-3m1", "property": "electric field gradients and quadrupole couplings", "method": {"name": "r²SCAN", "program": "dft", "known_error": "In our tests on 74 crystals, none a known magnet or with a U, 83 quadrupole couplings lay typically 10% from the measured ones, but small ones can be far off, and in four salts with nearly degenerate d orbitals Fe's Mössbauer splittings were mostly 1.6 to 3 times too large."}, "notes": ["The gradients are for atoms at rest. Vzz is the tensor's principal value of largest size. A coupling is the size of eQVzz/h, for the isotope's tabulated quadrupole moment Q (Stone, IAEA, INDC(NDS)-0833, 2021). A site's number counts its element's sites in the structure's order.", "Spin–orbit coupling is left out, which can move the gradients at and beside Ta and W. In our tests it moved some heavy elements' by next to nothing, and Bi's in Bi₂Se₃ by over half.", "We haven't compared a gradient at W with measurement, so the known error doesn't cover it.", "The remaining notes are on the crystal's structure and ground state.", "A non-collinear magnetic order, of which none was calculated, may be lower.", "r²SCAN can give a metal moments that are too large, or that the real one lacks, and can choose the wrong order."], "caution": "Some of these results are doubtful; see the notes after them.", "values": {"sites": {"Ta": {"Vzz_1e21_V_per_m2": -9.87, "asymmetry": 0.98, "isotope": "181Ta", "quadrupole_coupling_size_MHz": 757, "highest_NQR_line_MHz": 145}, "W": {"Vzz_1e21_V_per_m2": 9.7, "asymmetry": 0.66}, "Mn1": {"Vzz_1e21_V_per_m2": -3.56, "asymmetry": 0.4, "Vzz_axis": "at 34° to its shortest bond (to Mn)", "isotope": "55Mn", "quadrupole_coupling_size_MHz": 28.4, "highest_NQR_line_MHz": 8.27}, "Mn2": {"Vzz_1e21_V_per_m2": -2.86, "asymmetry": 0.3, "Vzz_axis": "at 34° to its shortest bond (to Mn)", "isotope": "55Mn", "quadrupole_coupling_size_MHz": 22.9, "highest_NQR_line_MHz": 6.74}, "Mn3": {"Vzz_1e21_V_per_m2": -1.4, "asymmetry": 0.73, "isotope": "55Mn", "quadrupole_coupling_size_MHz": 11.1, "highest_NQR_line_MHz": 3.08}}}, "structure": {"cell": {"a": 4.923, "c": 7.877}, "sites": [["Ta", "2d", "1/3", "2/3", 0.0749], ["W", "2d", "1/3", "2/3", 0.4356], ["Mn", "1a", 0, 0, 0], ["Mn", "1b", 0, 0, 0.5], ["Mn", "6i", 0.1726, 0.8274, 0.7476]], "relaxed_in": "r²SCAN", "starting_structure": "a guess, made by putting other elements into another crystal's structure, and relaxing or resizing it with learned potentials"}, "ground_state": {"method": "r²SCAN", "program": "dft", "energy_above_hull_meV_per_atom": 59, "magnetic_order": "antiferromagnetic"}, "notes_on_the_results": {"notes": ["By Löwdin's projections, Mn1's d orbitals hold 5.72 electrons, and dxy + dx²−y² − (dxz + dyz)/2 − dz² is −0.09, with z along the axis of Vzz; Mn2's d orbitals hold 5.76 electrons, and dxy + dx²−y² − (dxz + dyz)/2 − dz² is −0.10, with z along the axis of Vzz; Mn3's d orbitals hold 5.73 electrons, and dxy + dx²−y² − (dxz + dyz)/2 − dz² is −0.10, with z along the axis of Vzz. These counts move charge from anions to cations, so they compare only between sites with like neighbours, and to about 0.03 electron. A positive imbalance makes Vzz more positive, but uneven p orbitals, which aren't counted, often outweigh it.", "At Ta and W, a coarser mesh of k-points may change the gradient by up to a quarter, or by 0.04 × 10²¹ V/m² where it is small.", "The gradients are those of the magnetic state, whose order, uneven filling of the orbitals or slight distortion can give a site a gradient or an asymmetry that the structure's symmetry forbids. Where it makes a site's atoms differ, the largest is given. Vzz runs from −1.40 to −0.93 at Mn3. An NQR line leaves out the hyperfine field of that order, which would split it.", "Where the asymmetry is near 1, Vzz's sign and axis say little.", "The remaining notes are on the crystal's structure and ground state.", "In its magnetic order, a distortion strains the crystal by up to 0.8% and shifts atoms by up to 0.06 Å, which is averaged out in the structure that is given."]}, "run_times": {"this_property": ["r²SCAN single point with electric field gradients, 2 runs (24 atoms, spin-polarised): 1.7 min (280 k-points) and 3.9 min (560 k-points) on 16 vCPUs (AMD EPYC).", "r²SCAN single point (24 atoms, 280 k-points, spin-polarised): 2.3 min on 16 vCPUs (AMD EPYC).", "Together these used 2.1 vCPU-hours."]}}